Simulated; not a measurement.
{"formula": "Ca6CuN", "space_group": "C2/m", "property": "optical response and colour of a metal", "method": {"name": "r²SCAN+rVV10", "program": "dft", "known_error": "In our tests on 21 metals, its reflectance near 633 nm missed the measured one by 4 percentage points in the median, but by 19 to 28 in copper, TiN and AuAl₂, and in an earlier test by 38 in VN."}, "notes": ["The spectrum is that of independent particles, without local fields or spin–orbit coupling. The free electrons' damping isn't calculated, but taken as 0.1 eV. The transitions between bands are smeared by 0.1 eV, and their lifetimes, which would smooth peaks and dips, are left out.", "A reflectance is a flat surface's at normal incidence, and the colour is that of its mirror reflection in daylight. They and ε are means over polarisations. The film is free-standing and has that mean ε, and the sunlight is AM1.5G. The sphere is far smaller than the wavelength, and a value for a range is a mean over photon energy. The dip is the lowest clear local minimum from 390 to 750 nm, and its place is only rough.", "Local fields would change ε most for light polarised perpendicular to its layers.", "The lowest plasmon is taken as the first energy at which ε₁ rises through zero with an ε₂ under 2, or under 5 if that zero is sharp. The strongest peak of energy loss can lie far higher. Over 8 eV ε₁ often grazes zero, so the plasmon can be many eV wide, and another zero could have counted. Its energy hasn't been tested against measurement."], "structure": {"cell": {"a": 6.802, "b": 11.387, "c": 6.552, "beta": 106.24}, "sites": [["Ca", "4i", 0.2518, 0, 0.7031], ["Ca", "8j", 0.1973, 0.3481, 0.7391], ["Cu", "2a", 0, 0, 0], ["N", "2d", 0, 0.5, 0.5]], "relaxed_in": "r²SCAN+rVV10", "starting_structure": "a calculated one from the Alexandria database"}, "values": {"unscreened_plasma_energy_of_free_electrons_eV": 2.84, "least_unscreened_plasma_energy_over_polarisations_eV": 2.64, "polarisation_of_plasmon_and_onset": "in the direction in which the crystal conducts best", "lowest_plasmon_eV": 9.7, "interband_onset_eV": null, "reflectance_percent": {"450 nm": 30, "550 nm": 53, "633 nm": 59, "650 nm": 60}, "permittivity_at_633_nm": {"ε1": -4.8, "ε2": 5.0}, "dip_in_reflectance": {"wavelength_nm": 430, "reflectance_percent": 27}, "interband_ε2": {"0.5 eV": 55, "0.75 eV": 35, "1 eV": 18, "1.25 eV": 13, "1.5 eV": 7.6, "2 eV": 4.7, "3 eV": 3.8, "5 eV": 2.3}, "plasmonic_quality_−ε1/ε2_at_633_nm": 0.95, "colour_CIELAB": {"L*": 77, "a*": -2, "b*": 23, "C*": 23}, "sunlight_absorbed_by_an_opaque_piece_percent": 40, "daylight_through_a_10_nm_film_percent": 64, "width_of_hyperbolic_range_eV": 0.0, "absorption_of_a_small_sphere_in_water_um2_per_um3": {"400 to 700 nm": 52, "700 to 1350 nm": 11}, "mean_interband_ε2_from_800_to_2500_nm": 23}, "ground_state": {"method": "r²SCAN+rVV10", "program": "dft", "energy_above_hull_meV_per_atom": 81, "magnetic_order": "none"}, "notes_on_the_results": {"notes": ["The free electrons' plasma energy is 2.84 eV (3.0 at 31° from a, 2.8 along b and 2.6 at 47° from c). The plasmon is given for light polarised in the direction in which the crystal conducts best. That polarisation's ε₁ first rises through zero at 2.82 eV, but with an ε₂ of 2.4 that is too damped to count as a plasmon. With such a loss a zero counts only if its width is under a fifth of its energy, and this one's width is 1.15 eV. The lowest zero that is sharp, or has little loss, is the plasmon at 9.70 eV.", "Up to 8 eV, the mean ε₂ of the transitions between bands has local peaks of 3.9 at 3.0 eV and 3.0 at 5.8 eV. For light polarised in the direction in which the crystal conducts best, the ε₂ of the transitions between bands is already over 1 at 0.3 eV, the lowest energy that is looked at, so no onset is given. A clear window, in which it stays under 1 just above the plasmon, is looked for only where the plasmon lies under 5 eV.", "At 633 nm, by axis, ε is −5.3 + 4.0i at 29° from c, −5.2 + 5.4i along b and −3.8 + 5.7i at 45° from a. Depending on the polarisation, the reflectance runs from 52 to 65%, a contrast of 13 points.", "Between 0.5 and 5 eV, a small sphere of it in water absorbs with its most prominent peak at 2.45 eV, where its cross-section for each volume is 70 μm² per μm³ and ε is −2.4 + 2.5i for the polarisation that absorbs most. The sphere's plasmon needs ε₁ near −3.5 and a small ε₂.", "From 2.83 eV to 4.18 eV, ε₁ is negative for one polarisation and positive for another, and that is the widest of several such stretches. But to count as hyperbolic it has to be larger in size than ε₂ in both, and no such range is 0.05 eV wide. Within that stretch it comes nearest at 3.87 eV, where ε is −0.53 + 2.6i at 32° from c and 0.60 + 2.8i at 16° from a."]}, "run_times": {"this_property": ["r²SCAN+rVV10 single point with independent-particle optics (8 atoms, 288 k-points, 139 bands, k·p interpolation between the k-points): 74 s on 16 vCPUs (Intel Xeon)."]}}